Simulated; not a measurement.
{"formula": "MnPd5S", "space_group": "P4/mmm", "property": "relaxed structure and formation energy", "method": {"name": "r²SCAN", "program": "dft", "known_error": "On magnetic metals in our tests, it missed measured formation enthalpies by 0.08 eV per atom and volumes by 2% on average. Its competing phases and elements may have used any of our builds. Put on one zero, their energies agreed within 0.13 meV per atom in nine of ten, but about one magnetic run in fifty ended in another state."}, "notes": ["A learned potential took the relaxation's first steps, and DFT finished it. No distortion of lower symmetry was looked for, except any that an order of spins or orbitals brings, so the crystal may be unstable against one.", "The hull is built from a list of measured and predicted phases of these elements, in the same method. Most of those were relaxed by a learned potential and then loosely by DFT, which in a few left the potential's cell as it was.", "In our tests the cohesive energies of 22 transition metals missed by 0.4 eV per atom on average, and a compound carries its elements' errors in proportion.", "The states at the Fermi level are averaged over about 0.1 eV.", "A label such as Pd1 counts that element's sites, in the structure's order.", "Our list of phases has no other structure of this formula, so none was compared.", "r²SCAN can give a metal moments that are too large, or that the real one lacks, and can choose the wrong order."], "structure": {"cell": {"a": 3.936, "c": 6.856}, "sites": [["Mn", "1a", 0, 0, 0], ["Pd", "1c", 0.5, 0.5, 0], ["Pd", "4i", 0, 0.5, 0.2867], ["S", "1d", 0.5, 0.5, 0.5]], "relaxed_in": "r²SCAN", "before_relaxation": {"source": "a calculated one, made by putting other elements into a structure from the Materials Project or the Crystallography Open Database and relaxing it with the learned potential PET-OMat", "space_group": "P4/mmm", "cell": {"a": 3.963, "c": 6.869}, "sites": [["Mn", "1a", 0, 0, 0], ["Pd", "1c", 0.5, 0.5, 0], ["Pd", "4i", 0, 0.5, 0.2866], ["S", "1d", 0.5, 0.5, 0.5]]}}, "values": {"formation_energy_eV_per_atom": -0.356, "energy_above_hull_meV_per_atom": 0, "cohesive_energy_eV_per_atom": 4.17, "band_gap_eV": 0.0, "states_at_fermi_level_per_eV_per_atom": 0.39, "unenhanced_sommerfeld_coefficient_mJ_per_K2_per_mol_of_atoms": 0.91, "density_g_per_cm3": 9.68, "volume_Å3_per_atom": 15.18, "magnetic_order": "antiferromagnetic", "kind_of_order_is_decided_in_this_method": true, "net_moment_μB_per_formula_unit": 0.0, "dimensions_of_bonding": 3, "is_polar": false, "nearest_neighbours_Å": {"Pd–S": 2.45, "Mn–Pd": 2.78, "Pd–Pd": 2.78}, "neighbours": {"Mn": "12 Pd at 2.78 Å [cuboctahedron]", "Pd1": "8 Pd at 2.78 Å and 4 Mn at 2.78 Å [cuboctahedron]", "Pd2": "2 S at 2.45 Å (107° apart), 2 Mn at 2.78 Å and 7 Pd (6 at 2.78 and 1 at 2.92 Å)", "S": "8 Pd at 2.45 Å [SPd₈ cube]"}, "shortest_distances_of_other_pairs_Å": {"Mn–Mn": 3.94}, "lowest_mixture_of_other_formulas": [{"formula": "MnPd5", "space_group": "Cmmm", "share_of_atoms": 0.536, "formation_energy_eV_per_atom": -0.261, "structure_is_by_analogy": true}, {"formula": "Pd3S", "space_group": "Cmcm", "share_of_atoms": 0.357, "formation_energy_eV_per_atom": -0.27, "structure_is_from": "the Materials Project"}, {"formula": "MnS", "space_group": "F-43m", "share_of_atoms": 0.107, "formation_energy_eV_per_atom": -1.12, "structure_is_from": "the Materials Project"}], "energy_above_that_mixture_meV_per_atom": 0}, "notes_on_the_results": {"notes": ["The formation energy is relative to antiferromagnetic δ-Mn (lower in r²SCAN than its usual form), fcc Pd (ferromagnetic in r²SCAN, unlike the real metal; the moments lower that metal by about 10 meV per Pd atom) and orthorhombic S₈.", "The MnS in the mixture lies 45 meV per atom below its usual form, which is in space group Fm-3m (COD 9008675).", "The relaxed crystal is itself among the listed phases, one from Alexandria."]}, "run_times": {"relaxation_and_ground_state": ["The learned potential PET-OMat, first guess at the structure, which DFT may not use (7 atoms): 8 s on 4 vCPUs (AMD EPYC).", "r²SCAN single point, 10 runs (spin-polarised): from 9 s (7 atoms, 96 k-points) to 31 s (7 atoms, 968 k-points) on 4 vCPUs, summing to 2.9 min.", "r²SCAN single point, 3 runs (14 atoms, spin-polarised): from 11 s (484 k-points) to 13 s (216 k-points, light settings) on 16 vCPUs (AMD EPYC), summing to 36 s.", "r²SCAN relaxation (7 atoms, 384 k-points, spin-polarised, 6 steps): 11 s on 16 vCPUs (AMD EPYC).", "r²SCAN single point with band energies (14 atoms, 484 k-points, bands at 123 k-points, spin-polarised): 24 s on 16 vCPUs (AMD EPYC).", "Together these used 31 vCPU-minutes."]}}